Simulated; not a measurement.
{"formula": "VO(PO4)", "space_group": "Cc", "property": "Pockels effect", "method": {"name": "r²SCAN perturbation theory for χ⁽²⁾, the Raman tensors, the Born charges and the vibrations at Γ, in a clamped cell at 0 K and at low optical frequency", "program": "The DFT code, with our own scripts for combining those by Veithen, Gonze and Ghosez's formula", "known_error": "In our tests on ten bulk crystals with gaps over 1.5 eV in r²SCAN, a main entry was typically 16% from the measured one and 0.6 to 1.3 times it, but three or four times off against films of AlN and GaN, and other entries were rougher."}, "notes": ["r is in Voigt's notation, with x along a, y along b and z normal to both. Symmetry gives the entries that aren't listed, and all change sign in the inverted crystal.", "Each largest value is over all polarisations of the light and directions of the field. The field's sense, which isn't given, is the one that makes r positive, and its parts' signs follow that.", "A field E changes the refractive index n by −n³rE/2.", "The electrons' and the ions' parts are given for the six largest entries only.", "The remaining notes are on the crystal's structure and ground state.", "In our tests on thirteen oxides of pentavalent V, the gap in r²SCAN was from 13% narrower than the measured one to 30% wider, and more often wider."], "values": {"largest_r_pm_per_V": 10.6, "largest_n3r_pm_per_V": 88.8, "largest_n3r_over_the_permittivity_along_the_field_pm_per_V": 7.67, "of_the_largest_r": {"light_polarised": "at θ = 5° from z and φ = 180° from x", "field": "at θ = 15° from z and φ = 180° from x", "electrons_part_pm_per_V": 4.01, "ions_part_pm_per_V": 6.62, "clamped_permittivity_along_the_field": 13.0, "vibrations_that_give_most": [{"frequency_cm-1": 351, "part_pm_per_V": 1.59, "kinetic_energy": "59% on O and 34% on V"}, {"frequency_cm-1": 329, "part_pm_per_V": 1.39, "kinetic_energy": "57% on O and 41% on V"}, {"frequency_cm-1": 366, "part_pm_per_V": 1.26, "kinetic_energy": "76% on O, 13% on V and 11% on P"}]}, "of_the_largest_n3r_over_the_permittivity": {"light_polarised": "at θ = 6° from z and φ = 180° from x", "field": "at θ = 10° from z and φ = 0° from x", "refractive_index": 2.022, "r_pm_per_V": 9.6, "electrons_part_pm_per_V": 3.73, "ions_part_pm_per_V": 5.87, "clamped_permittivity_along_the_field": 10.3, "vibrations_that_give_most": [{"frequency_cm-1": 329, "part_pm_per_V": 1.73, "kinetic_energy": "57% on O and 41% on V"}, {"frequency_cm-1": 298, "part_pm_per_V": 0.84, "kinetic_energy": "74% on O and 16% on V"}]}, "r_pm_per_V": {"r33": 10.3, "r11": 8.1, "r51": 3.33, "r42": 2.78, "r31": -2.25, "r62": 1.4, "r23": 1.27, "r13": 0.99, "r21": -0.58, "r53": -0.25}, "electrons_parts_pm_per_V": {"r33": 3.89, "r11": 4.2, "r51": 1.09, "r42": 0.81, "r31": -0.66, "r62": 0.51}, "ions_parts_pm_per_V": {"r33": 6.41, "r11": 3.9, "r51": 2.24, "r42": 1.97, "r31": -1.6, "r62": 0.9}, "refractive_indices_for_light_polarised": {"at θ = 28° from z and φ = 0° from x": 1.974, "along b": 2.069, "at θ = 62° from z and φ = 180° from x": 2.137}}, "structure": {"cell": {"a": 7.241, "b": 6.946, "c": 7.253, "beta": 116.2}, "sites": [["V", "4a", 0, 0.2308, 0], ["P", "4a", 0.2084, 0.3753, 0.7094], ["O", "4a", 0.0482, 0.4936, 0.0433], ["O", "4a", 0.0989, 0.2445, 0.7983], ["O", "4a", 0.1932, 0.1548, 0.1932], ["O", "4a", 0.3059, 0.2461, 0.6056], ["O", "4a", 0.3739, 0.4956, 0.8789]], "relaxed_in": "r²SCAN", "starting_structure": "a calculated one from the Materials Project"}, "ground_state": {"method": "r²SCAN", "program": "dft", "energy_above_hull_meV_per_atom": 0, "magnetic_order": "none"}, "notes_on_the_results": {"notes": ["The electrons' response keeps r²SCAN's own gap, which is about 2.0 eV on its k-mesh, though a mesh can miss the band edges. The cell is clamped, as above its acoustic resonances, so the part that a piezoelectric strain adds is left out.", "The product n³r is largest for about the same light and field as r."]}, "run_times": {"this_property": ["r²SCAN DFPT Raman tensors and χ⁽²⁾ with their ground state (14 atoms, 100 k-points, further k-points of its own for the field's response): 84 s on 16 vCPUs (AMD EPYC).", "r²SCAN DFPT Γ-point phonons, permittivity and Born charges with their ground state (14 atoms, 96 k-points, further k-points of its own for the field's response): 2.8 min on 4 vCPUs (Intel Xeon 6975P-C).", "Together these used 34 vCPU-minutes."]}}